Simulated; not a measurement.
{"formula": "Ni4Pt3", "space_group": "Immm", "property": "Bader charges", "method": {"name": "r²SCAN, with Bader's analysis of the density", "program": "our DFT code", "known_error": "In our tests on over 100 crystals, our DFT code's and VASP's mean charges of an element differed by 0.01 e in the median, and by about 0.3 e at most, in perchlorates, where our DFT code's match a calculation with all the electrons."}, "notes": ["Sites are numbered by element in the order of the structure's list, and are given only where an element's atoms differ by 0.05 e or more.", "A Bader charge is not an oxidation state: in a salt it's usually smaller, and in an alloy it also counts how the atoms share the space.", "Our own script averages the atoms' charges, and gives any maximum of the density on a bond between two like atoms of a non-metal or metalloid to those atoms.", "Electrons between the atoms, as in an electride, count as an atom's unless the density has a maximum there.", "The values leave out spin–orbit coupling.", "The remaining notes are on the crystal's structure and ground state.", "r²SCAN can give a metal moments that are too large, or that the real one lacks, and can choose the wrong order."], "values": {"mean_charges_e": {"Ni": 0.36, "Pt": -0.47}, "charges_of_unlike_sites_e": {"Ni1": 0.29, "Ni2": 0.42, "Pt1": -0.43, "Pt2": -0.49}, "mean_basin_volumes_Å3": {"Ni": 10.1, "Pt": 16.4}}, "structure": {"cell": {"a": 2.695, "b": 3.571, "c": 18.591}, "sites": [["Ni", "4i", 0, 0, 0.283], ["Ni", "4i", 0, 0, 0.4267], ["Pt", "2a", 0, 0, 0], ["Pt", "4i", 0, 0, 0.1464]], "relaxed_in": "r²SCAN", "starting_structure": "a calculated one from the Alexandria database"}, "ground_state": {"method": "r²SCAN", "program": "our DFT code", "energy_above_hull_meV_per_atom": 6, "magnetic_order": "ferromagnetic"}, "run_times": {"this_property": ["Our DFT code, r²SCAN single point with Bader charges (7 atoms, 1,152 k-points, spin-polarised): 48 s on 16 vCPUs (AMD EPYC)."]}}